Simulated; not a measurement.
{"formula": "ZrGeO4", "space_group": "I4_1/a", "property": "a first look at the mean thermal expansion and, from orthorhombic up, each axis's", "method": {"name": "quasi-harmonic phonons in a learned potential, starting from the crystal as relaxed in r²SCAN", "program": "the learned potential PET-MAD", "settings": {"potential": "PET-MAD"}, "run_in": "PET-MAD", "by_quantity": ["bulk modulus: PET-MAD, Reuss's bound at 300 K, on a structure that the potential relaxed and DFT didn't", "Grüneisen parameter: PET-MAD, quasi-harmonic to first order, on a structure that the potential relaxed and DFT didn't, at 300 K", "heat capacity: PET-MAD, quasi-harmonic to first order, at constant pressure, on a structure that the potential relaxed and DFT didn't, at 300 K", "linear thermal expansion: PET-MAD, quasi-harmonic to first order, on a structure that the potential relaxed and DFT didn't, at 300 K; a mean over directions", "mean linear thermal expansion: PET-MAD, quasi-harmonic to first order, on a structure that the potential relaxed and DFT didn't; a mean over directions"], "in_general": "The potential, not DFT, relaxes the crystal, whose phonons are calculated with it pulled and pushed. Grüneisen's relation gives the expansion, at the volume of 0 K. A potential's phonons can change erratically with strain. Which axis expands most is often wrong. The potential gives the forces and stresses. Our own scripts relax the crystal and take its compliance and force constants by finite differences, phonopy interpolates those, and the scripts sum over the modes.", "caveats": ["This first-order formula was chosen here over the full quasi-harmonic one because it matched measured expansions better, and this crystal may have been among those compared."]}, "caution": "Some of these results are doubtful; see the notes after them.", "structure": {"origin_choice": 2, "cell": {"a": 4.872, "c": 10.595}, "sites": [["Zr", "4a", 0, 0.25, 0.125], ["Ge", "4b", 0, 0.25, 0.625], ["O", "16f", 0.172, 0.0166, 0.2935]], "relaxed_in": "r²SCAN", "starting_structure": "a measured one from the Crystallography Open Database"}, "values": {"mean_linear_thermal_expansion_at_300_K_by_a_learned_potential_in_10⁻⁶/K": 4.8, "mean_linear_thermal_expansion_from_300_to_1000_K_by_a_learned_potential_in_10⁻⁶/K": 6.2, "mean_Grüneisen_parameter_at_300_K_by_a_learned_potential": 1.08, "thermal_pressure_coefficient_at_300_K_by_a_learned_potential_in_MPa/K": 3.08, "Reuss_bulk_modulus_at_300_K_by_a_learned_potential_in_GPa": "209.9 (and 218.1 at 0 K without vibrations)", "heat_capacity_at_constant_pressure_at_300_K_by_a_learned_potential_in_J/(K·mol_of_atoms)": 18.1, "thermal_expansion_along_a_at_300_K_by_a_learned_potential_in_10⁻⁶/K": 4.2, "thermal_expansion_along_b_at_300_K_by_a_learned_potential_in_10⁻⁶/K": 4.2, "thermal_expansion_along_c_at_300_K_by_a_learned_potential_in_10⁻⁶/K": 6.2}, "notes_on_the_results": {"notes": ["Thermal expansion, quasi-harmonic to first order, in the learned potential PET-MAD, which learned r²SCAN. The potential itself relaxed the crystal, to 10.47 Å³ per atom, and every value here is for that structure, which DFT didn't relax. The phonons are on a dense mesh, with the crystal pulled and pushed a little. The axes are those of its cell in I4_1/a, with a = 4.87 and c = 10.57 Å. The values along them are very unsure: the length of our pulls alone can part two equivalent directions by 10 × 10⁻⁶/K, as it did when hcp Zr was treated as orthorhombic. It leaves out electrons, spins, defects, melting and other changes of phase, and any anharmonicity beyond the modes' shift with strain.", "At 300 K the mean linear coefficient is 4.8 × 10⁻⁶/K: 4.2 across c and 6.2 along c. The mean coefficient is 1.4 at 100 K, 3.5 at 200 K, 5.6 at 400 K, 6.0 at 500 K, 6.5 at 700 K, 6.8 at 1000 K and 6.9 at 1300 K, and averages 6.2 from 300 to 1000 K. The modes and the stiffness are kept as at 0 K, so a real crystal's coefficient usually rises further when hot.", "At 300 K the coefficient is the mean Grüneisen parameter, 1.08, times the heat capacity, 2.85 J/(K cm³), over three times the bulk modulus, 212.1 GPa by Reuss's bound, all at the volume that zero-point motion gives at 0 K. The first two multiply to the thermal pressure coefficient, by which the pressure rises at fixed volume: 3.08 MPa/K.", "The lowest third of the modes, at 187 cm⁻¹ on average and with 35% of their kinetic energy on Zr, have a Grüneisen parameter of 0.87, and add 1.7 × 10⁻⁶/K to the mean coefficient. For the middle third (367 cm⁻¹, 75% on O) those are 1.16 and 1.8, and for the highest (661 cm⁻¹, 92% on O) 1.38 and 1.3.", "If the cell were held, the thermal pressure would grow by 3.17 across c and 2.97 along c, in MPa/K. The compliances that turn that into strain, at the volume of 0 K, are S₁₁ + S₁₂ = 2.18, S₁₃ = −0.92 and S₃₃ = 4.04 per TPa.", "Zero-point motion changes the static crystal's volume by +0.66%, and warming to 300 K by a further +0.22%. That takes the bulk modulus from the static crystal's 218.1 GPa to 209.9. The heat capacity at 300 K is 18.1 J/(K·mol of atoms) at constant volume, and 18.1 at constant pressure."], "on_the_method": {"caveats": ["The phonons are on a dense mesh, with the crystal pulled and pushed a little. The axes are those of its cell in I4_1/a, with a = 4.87 and c = 10.57 Å. The values along them are very unsure: the length of our pulls alone can part two equivalent directions by 10 × 10⁻⁶/K, as it did when hcp Zr was treated as orthorhombic. It leaves out electrons, spins, defects, melting and other changes of phase, and any anharmonicity beyond the modes' shift with strain."]}}, "run_times": {"this_calculation": ["The learned potential PET-MAD, relaxation (12 atoms): 19 s on 4 vCPUs (AMD EPYC).", "The learned potential PET-MAD, relaxation, and quasi-harmonic phonons in supercells (12-atom unit cell): 3.2 min on 4 vCPUs (AMD EPYC).", "Together these used 14 vCPU-minutes."]}}